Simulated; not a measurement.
{"property": "adsorption energy", "adsorbate": "H", "adsorbate_name": "hydrogen atom", "adsorbate_formula": "H", "surface": "bare Au(111)", "series": ["Adsorption of single atoms on bare Au(111), changing the element", "Adsorption of H on the close-packed faces of bare metals, changing the metal"], "definition": "The energy of the slab with one adsorbate, less those of the relaxed clean slab and the free adsorbate, so that a negative one means binding. It has no zero-point, thermal or spin–orbit term.", "method": "Plane-wave PAW DFT, with a dipole correction and Gaussian smearing of 0.2 eV, extrapolated to none. r²SCAN+rVV10 relaxed the slabs at a cutoff of 570 eV with a shifted 2×2 mesh, and their energies are single points with a shifted 4×4 mesh. rev-vdW-DF2, vdW-DF2 and RPBE each relaxed the lowest structure and its references again, with no search of its own (so a looser form may be lower in it) and with the slab scaled to its own lattice, at 510 eV (570 for vdW-DF2). The free adsorbate is in a box, at Γ with 0.01 eV of smearing. The DFT code's cutoffs are the middle of a smooth edge, and its single points have its search for lower electronic states. The slab's runs have no spin, and that with the adsorbate was tested for a magnetic state.", "slab": "The slab was cut from the bulk crystal, with 4 atomic layers. The lowest 2 are held at the bulk's places. Its cell has 64 Au, and one adsorbate on one side, which is 0.86 per nm².", "search": "The learned potential PET-MAD with D3 and another learned potential proposed poses from 128 starts and 8 further moves. DFT took a few steps in 6 trials, and went on to relax 3. The search didn't look for reactions with the surface or for sites beneath it, which may lie lower. Starts were put in contact, so a barrier may lie between the gas and a structure here.", "known_errors": "Against 21 measured energies of atoms, CH₃, CO and NO on late transition metals, most at a higher coverage than ours, r²SCAN+rVV10 failed our check. It missed them by 0.55 eV on average (23% of their mean), always binding too strongly, and changes between like cases by 0.14 eV (38%). The other methods' errors in the energies were 20% in rev-vdW-DF2, 8% in vdW-DF2 and 8% in RPBE. For CO and NO alone r²SCAN+rVV10's error was 51%, and it put CO on another site on 4 of 5 metals where it is measured on top. Against the RPA on its own structures, on Cu, Ru, Mo and TiN, r²SCAN+rVV10 bound molecules more strongly by 0.42 eV on average (44%, in 38 cases), and atoms and radicals by 0.45 eV (12%, in 17). rev-vdW-DF2 did so by 21% and 13%. In 70 random cases, two searches that were at least as thorough as this one differed by over 0.05 eV in five (by up to 1.2 eV, or about 50%), and in a sixth only one of them found a minimum with the molecule whole. So a lower structure is missed in a few per cent or more. In 25 cases, 1.3 to 2 times the area moved the energy by 0.02 eV on average (1%), and 0.19 at most. On ten metallic faces two more held layers moved CO's and O's energies by 0.06 eV on average (2%), and by 0.13 at most.", "notes": ["The slab lacks the real face's herringbone reconstruction."], "adsorption_energy_eV": {"r²SCAN+rVV10": -2.26, "rev-vdW-DF2": -2.28, "vdW-DF2": -2.04, "RPBE": -2.03}, "agreement": "The 4 functionals agree on the sign. They span 0.25 eV, or 11% of r²SCAN+rVV10's value.", "the_same_from_half_of_H2_eV": {"r²SCAN+rVV10": 0.07, "rev-vdW-DF2": 0.15, "vdW-DF2": 0.4, "RPBE": 0.26}, "in_r²SCAN+rVV10": {"geometry": {"about": "A bond here is a distance within 0.4 Å of the sum of two covalent radii, or 0.3 Å with H.", "binding": "It is bonded to 3 Au of the surface, in a hollow with no atom of the next layer beneath it.", "bonds_to_the_surface": {"adsorbate H to surface Au": {"ang": [1.87, 1.88, 1.88], "bond_index_ICOBI": [0.2, 0.2, 0.2]}}, "height_of_its_lowest_H_over_the_outermost_Au_ang": 0.75, "largest_move_in_the_slab_but_for_H_ang": {"Au": 0.1}, "shortest_distance_to_its_periodic_images_ang": 11.6}, "parts_of_the_energy_eV": {"straining_the_slab": 0.07, "joining_the_two_in_those_shapes": -2.33}, "rVV10's_term_within_the_whole_eV": -0.04, "bader_charges_e": {"net_on_the_adsorbate's_atoms": -0.07, "at_its_closest_bonds_before_and_after": {"surface Au": [-0.03, 0.01]}}, "work_function_clean_and_covered_eV": [5.26, 5.25], "d_band_centre_of_the_clean_site_from_the_fermi_level_eV": {"Au": -3.66}, "moments_muB": {"free_adsorbate": 1.0, "clean_slab": 0.0, "slab_with_the_adsorbate": 0.0, "of_which_on_the_adsorbate_by_hirshfeld": 0.0}, "vibrations": {"about": "Harmonic and unscaled. The slab is fixed. Modes against the surface are rough, and those under 100 cm⁻¹ aren't listed.", "adsorbed_per_cm": [807, 688, 649], "change_of_zero_point_energy_on_adsorption_eV": 0.13}, "other_relaxed_structures": [{"binding": "It is bonded to 3 Au of the surface, in a hollow with an atom of the next layer beneath it.", "closest_bonds": ["adsorbate H to surface Au, 1.88 Å", "adsorbate H to surface Au, 1.88 Å"], "energy_from_the_same_zero_eV": -2.22}, {"binding": "It is bonded to 1 Au of the surface.", "closest_bonds": ["adsorbate H to surface Au, 1.59 Å"], "energy_from_the_same_zero_eV": -2.06}], "structure": {"about": "In Å, from the slab's nearest atom, with z along the outward normal.", "cell_ang": [[11.597, 0.0, 0.0], [-5.799, 10.044, 0.0], [0.0, 0.0, 24.0]], "adsorbate": ["H 1.51 -0.87 0.69"], "nearest_atoms_of_the_slab": ["Au 0.00 0.00 0.00", "Au 1.51 -2.61 -0.01", "Au 3.02 0.00 -0.01", "Au -1.41 -2.56 -0.08", "Au 1.51 2.50 -0.08", "Au 4.43 -2.56 -0.08", "Au 0.09 -1.73 -2.44", "Au 1.54 0.78 -2.44", "Au 2.99 -1.72 -2.45", "Au -2.85 -0.03 -0.06"]}}, "as_the_other_functionals_relaxed_it": {"rev-vdW-DF2": {"lattice_longer_by_percent": 0.8, "bond_from_its_H_to_Au_ang": 1.88}, "vdW-DF2": {"lattice_longer_by_percent": 6.2, "binding": "It is bonded to 1 Au of the surface.", "bond_from_its_H_to_Au_ang": 1.89}, "RPBE": {"lattice_longer_by_percent": 2.4, "bond_from_its_H_to_Au_ang": 1.89}}, "orbital_levels_from_the_vacuum_eV": {"about": "An empty level within 1.2 eV of the vacuum is left out.", "r²SCAN+rVV10": {"free_adsorbate": {"highest_filled": -7.98}}}, "runs_below": "They are those on the slab with its adsorbate, and any that ran out of memory. The references' had like inputs, and are left out with their warnings. The first steps were stopped after six on purpose, which the DFT code can call a failure.", "run_times": ["relaxations with a learned potential, and not DFT (65 atoms): 4 s on one shared H100.", "search for poses with the learned potential PET-MAD-S 1.6.0 and D3 (65 atoms): 240 s on 16 vCPUs (Intel Xeon).", "r²SCAN+rVV10 first steps from several poses in the DFT code, 2 runs (65 atoms): 524 to 954 s each on 8 vCPUs (AMD EPYC, Intel Xeon).", "r²SCAN+rVV10 forces at displaced structures, for vibrations, in the DFT code (65 atoms): 833 s on 8 vCPUs (Intel Xeon).", "r²SCAN+rVV10 single point (65 atoms): 830 s on 32 vCPUs (AMD EPYC).", "r²SCAN+rVV10 single point, 2 runs (65 atoms): 279 to 772 s each on 16 vCPUs (AMD EPYC, Intel Xeon).", "rev-vdW-DF2 relaxation (65 atoms): 87 s on 8 vCPUs (AMD EPYC).", "rev-vdW-DF2 single point (65 atoms): 111 s on 16 vCPUs (AMD EPYC).", "vdW-DF2 relaxation (65 atoms): 163 s on 8 vCPUs (Intel Xeon).", "vdW-DF2 single point (65 atoms): 111 s on 16 vCPUs (AMD EPYC).", "RPBE relaxation (65 atoms): 87 s on 8 vCPUs (AMD EPYC).", "RPBE single point (65 atoms): 106 s on 16 vCPUs (AMD EPYC)."]}